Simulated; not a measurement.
{"formula": "Cu2ZnSnS4", "space_group": "I-4", "property": "a U for most anions' p and metals' d shells, and the gap", "method": {"name": "ACBN0, starting from the crystal as relaxed in r²SCAN", "program": "Octopus 16.4; Quantum ESPRESSO 7.5", "run_in": "PBEsol+U by ACBN0", "as_run": ["Octopus calculated a U, less its J, for each shell below, from its own orbitals and occupations by ACBN0, self-consistently in PBEsol, without spin or spin–orbit coupling and with no atom moved."], "by_quantity": ["band gap: PBEsol with ACBN0's U's"], "in_general": "ACBN0 gives most anions' p shells and most metals' filled or filling d shells a U, from their Hartree–Fock energy, self-consistently in PBEsol without spin–orbit coupling. Its orbitals aren't orthogonalised, which can change gaps by 1 eV. A magnet starts from its ground state's order, and its orbitals' states aren't searched. On 67 crystals, four magnetic, our tests missed measured gaps by 0.5 eV on average, and by up to 2.4. Octopus calculates the U's and the bands, and Quantum ESPRESSO checks the gap with the same U's. Our own scripts read the gaps from them."}, "notes": ["Octopus calculated a U, less its J, for each shell below, from its own orbitals and occupations by ACBN0, self-consistently in PBEsol, without spin or spin–orbit coupling and with no atom moved.", "The band edges were sought on the k-mesh, and at the ground state's own edges and nearest valleys."], "structure": {"cell": {"a": 5.414, "c": 10.823}, "sites": [["Cu", "2a", 0, 0, 0], ["Cu", "2c", 0, 0.5, 0.25], ["Zn", "2b", 0, 0, 0.5], ["Sn", "2d", 0, 0.5, 0.75], ["S", "8g", 0.2422, 0.2642, 0.3791]], "relaxed_in": "r²SCAN", "starting_structure": "a measured one from the Crystallography Open Database"}, "values": {"band_gap_by_ACBN0_in_eV": 0.82, "mean_U_of_the_most_electronegative_anion's_p_shell_by_ACBN0_in_eV": 2.7}, "notes_on_the_results": {"notes": ["Hubbard U: Cu1 3d 5.12, Cu2 3d 5.11, Sn 4d 17.14, Zn 3d 10.22 and S 3p 2.73 eV. No other shell gets one. A state counts towards a U by its share on that shell, so the U is smaller, often by half, where the shell's band mixes with another.", "Band gap: those U's give 0.82 eV (Quantum ESPRESSO, which checks it, gives 0.85 eV). It is direct. In plain PBEsol, on the same structure, the gap is 0.10 eV."]}, "run_times": {"this_calculation": ["Octopus, PBEsol ACBN0 self-consistent DFT+U ground state with a second run without U (8 atoms, 32 k-points, 40×32×40 real-space grid): 13 min on 16 vCPUs (AMD EPYC)."]}}